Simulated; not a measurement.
{"formula": "Hf3Zr3NiBi2", "space_group": "P-62m", "property": "Bader charges", "method": {"name": "r²SCAN, with Bader's analysis of the density", "program": "our DFT code", "known_error": "In our tests on over 100 crystals, our DFT code's and VASP's mean charges of an element differed by 0.01 e in the median, and by about 0.3 e at most, in perchlorates, where our DFT code's match a calculation with all the electrons."}, "notes": ["A Bader charge is not an oxidation state: in a salt it's usually smaller, and in an alloy it also counts how the atoms share the space.", "Our own script averages the atoms' charges, and gives any maximum of the density on a bond between two like atoms of a non-metal or metalloid to those atoms.", "Electrons between the atoms, as in an electride, count as an atom's unless the density has a maximum there.", "The values leave out spin–orbit coupling."], "structure": {"cell": {"a": 7.815, "c": 3.699}, "sites": [["Hf", "3f", 0.2327, 0, 0], ["Zr", "3g", 0.6058, 0, 0.5], ["Ni", "1b", 0, 0, 0.5], ["Bi", "2c", "1/3", "2/3", 0]], "relaxed_in": "r²SCAN", "starting_structure": "a calculated one from the Open Quantum Materials Database"}, "values": {"mean_charges_e": {"Hf": 0.87, "Zr": 1.0, "Ni": -2.25, "Bi": -1.68}, "mean_basin_volumes_Å3": {"Hf": 18.8, "Zr": 18.2, "Ni": 21.4, "Bi": 31.6}}, "ground_state": {"method": "r²SCAN", "program": "our DFT code", "energy_above_hull_meV_per_atom": 0, "magnetic_order": "none"}, "run_times": {"this_property": ["Our DFT code, r²SCAN single point with Bader charges (9 atoms, 637 k-points): 53 s on 4 vCPUs (AMD EPYC)."]}}